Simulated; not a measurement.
{"formula": "ZrRuSn", "space_group": "P4/nmm", "property": "orbital make-up of the electronic states", "method": {"name": "r²SCAN, with Löwdin's projections of the states", "program": "our DFT code", "known_error": "In our tests on 61 crystals, our DFT code and VASP agreed within 0.05 eV on a centre and 1 point on a share nine times in ten, but another choice of orbitals often changes a share by 10 to 60% of itself, and typically moves a centre by 0.1 eV, or by 0.3 for an early metal's d and 0.7 for a metal's p."}, "notes": ["Our DFT code projects the states on free atoms' orbitals, made orthogonal by Löwdin's method, and our own script averages over energy, so counts and shares are approximate.", "A shell's centre is the mean energy of the middle 80% of its filled states, over all its element's atoms, and its marks are the means around their 10% and 90% points. Its count includes its share of the bonds, so a formally empty shell has one too.", "Energies are from the Fermi level, and states are counted down to −12 eV, or −17 for Zr 4d, Sn 5s and Sn 5p. A shell may have gaps between its marks, so its centre is a mean and needn't be a level. Weight in a distant band can pull a mark far out, and the centre too.", "Densities of states are of both spins, and are converged to about 5%, except beside narrow peaks and in dips. Those at the Fermi level are averaged over about 0.1 eV, so beside a steep edge they take in its tail.", "The rest of the states lies in shells that aren't named, such as most elements' outer s, or in no orbital, as between the atoms. Most metals' empty p shells aren't projected on, so their neighbours' counts and shares take in part of that weight.", "These states are calculated without spin–orbit coupling, which would split Sn 5p."], "values": {"filled_shells": {"Zr 4d": {"electrons_per_atom": 2.9, "centre_eV": -2.26, "lower_mark_eV": -5.4, "upper_mark_eV": -0.5}, "Ru 4d": {"electrons_per_atom": 7.4, "centre_eV": -2.47, "lower_mark_eV": -4.3, "upper_mark_eV": -1.0}, "Sn 5s": {"electrons_per_atom": 1.4, "centre_eV": -7.94, "lower_mark_eV": -8.9, "upper_mark_eV": -3.6}, "Sn 5p": {"electrons_per_atom": 2.9, "centre_eV": -2.92, "lower_mark_eV": -4.7, "upper_mark_eV": -0.7}}, "states_at_the_fermi_level_per_eV_per_atom": 0.28, "mean_states_per_eV_per_atom_in_ranges_from_the_fermi_level": {"−1.5 to 0 eV": 0.75, "−0.3 to 0 eV": 0.4, "0 to 0.3 eV": 0.22, "0 to 1.5 eV": 0.48}, "shares_at_the_fermi_level_percent": {"Zr 4d": 43, "Ru 4d": 32, "Sn 5p": 19, "Sn 5s": 1, "the rest": 6}, "states_at_the_fermi_level_per_eV_per_atom_of_its_element": {"Zr 4d": 0.36, "Ru 4d": 0.26, "Sn 5s": 0.005, "Sn 5p": 0.16}}, "structure": {"origin_choice": 2, "cell": {"a": 4.32, "c": 6.564}, "sites": [["Zr", "2c", 0.25, 0.25, 0.2667], ["Ru", "2a", 0.75, 0.25, 0], ["Sn", "2c", 0.25, 0.25, 0.7399]], "relaxed_in": "r²SCAN", "starting_structure": "a calculated one from the Alexandria database"}, "ground_state": {"method": "r²SCAN", "program": "our DFT code", "energy_above_hull_meV_per_atom": 80, "magnetic_order": "none"}, "notes_on_the_results": {"notes": ["Within 1.5 eV of the Fermi level the density of states, per eV and atom and averaged over about 0.1 eV, is highest (1.18) at the lower end of that range. Within 1.5 eV of the Fermi level it is lowest (0.21) at +0.15 eV."]}, "run_times": {"this_property": ["Our DFT code, r²SCAN single point with density of states (6 atoms, 384 k-points, 2,250-point k-mesh for the density of states): 55 s on 4 vCPUs (Intel Xeon)."]}}